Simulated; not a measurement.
{"material": "amorphous SiO₂/largely crystalline HfO₂ with an oxide layer of 50% Ag and 50% Ba", "family": "dipole layers between amorphous silica and largely crystalline hafnia", "design": {"dopant": "Ag", "codopant": "Ba", "share": 50}, "added_cations_1e14_per_cm2": {"Ag": 3.63, "Ba": 3.63}, "method": "Learned potentials made this structure. NEP89 quenched the two films, and PET-MAD relaxed them, and then, with every mass set to 25 u, melted the middle of the stack at 5000 K, held it at 3200 K for 4.5 ps, cooled it to 1400 K in 9 ps and then to 100 K, and relaxed it. r²SCAN at 500 eV (PAW, Γ point, dipole correction) then relaxed it for up to 12 steps, towards 0.12 eV/Å. Atoms tagged 0 stayed where the potentials put them, and those tagged 2 moved as one body. The undoped stacks' and crystalline oxides' values were calculated beforehand in the DFT code, with the same PAW files. A threshold shift is the vacuum step of a blank, which is the same stack with a layer of HfO₂, less this stack's.", "check_against_measurements": "This method missed its check: for six elements, differences between mean shifts were 0.32 V off, where 0.25 was allowed and predicting no change gives 0.44. That supports a large change's direction, and not its size. The other quantities are unchecked. No measured shift was compared for Ag. No measured shift was compared for Ba.", "limits": "There is no silicon channel, gate metal or fixed charge, and the layer was put at the interface by hand. The potentials have no explicit long-range electrostatics. PET-MAD's energies favour large dipoles more than r²SCAN's do, so it probably exaggerates differences between layers. The slab's free faces can set its gap. The melt's height is fixed by an assumed volume for each oxide, which the added thickness mostly repeats.", "note": "This is one small glass. Its step scatters from glass to glass by 0.6 to 1.2 V, depending on the layer, so only the mean of many is a prediction. A state's shares are as the DFT code divides it among the atoms, and another division would give other shares.", "zero_of_the_shifts": "The blank only adds HfO₂ to HfO₂, which should shift nothing, yet its vacuum step lies 0.26 ± 0.05 V from that of the stack with no layer, for an unknown cause. So the zero of these shifts is unsure by about that much, and those from the blank were mostly more negative than the measured ones.", "threshold_shift_of_all_cells_V": {"mean": -1.157, "standard_error": 0.089, "cells": 121, "mean_from_the_stack_with_no_layer": -0.899}, "r2SCAN": {"vacuum_step_hafnia_less_silica_eV": 2.489, "slab_gap_eV": 1.395, "highest_filled_state_shares": {"O": 0.59, "Si": 0.0, "Hf": 0.02, "Ba": 0.01, "Ag": 0.38}, "lowest_empty_state_shares": {"O": 0.7, "Si": 0.27, "Hf": 0.0, "Ba": 0.02, "Ag": 0.01}, "threshold_shift_V": -3.84, "largest_force_left_eV_per_angstrom": 0.061, "dopants": {"Ag": {"effective_coordination_number": 2.22, "oxygen_bond_angstrom": 2.116, "share_of_its_oxygens_on_Si": 0.29, "share_of_its_oxygens_on_Hf": 0.71}, "Ba": {"effective_coordination_number": 4.68, "oxygen_bond_angstrom": 2.622, "share_of_its_oxygens_on_Si": 0.58, "share_of_its_oxygens_on_Hf": 0.42}}, "Si_O_Si_bridges": 46, "oxygens_on_one_Si": 4, "O_O_bonds": 0}, "structure_from_the_learned_potentials": {"cell_angstrom": [10.5, 10.5, 29.0], "elements": "O O O O Si O O Si O Si O Si O O O O O Si Si O O Si Si Si O Si O O O Si O O O Si Si O O O Si O Si O O Si O Si O O Si O O O O O Si O O O O O O Si O Si Si O O O Si O O Si O O Hf O O O O O Hf O Hf Hf O O O Hf Hf O Hf Hf O O Hf Hf O O O O O O O O O Hf O O Hf Hf O O O O O O O Hf O O O Hf Hf Hf O Hf Hf O O O Hf O O O Hf O O O Hf O Hf O Hf O O O O O O Ba Ag Ba Ba Ag Ag O Ag Ba", "tags": "11101010110011101010101001111111010100000111000000000001100111001111000111221212221211212222211111112212122121221211212111211122221221122111212211111111111111", "positions_angstrom": [[2.421, 5.92, 11.594], [7.655, 8.174, 9.749], [9.976, 2.341, 12.036], [5.884, 2.443, 5.53], [0.802, 1.586, 11.54], [0.564, 1.267, 5.445], [8.196, 4.293, 11.529], [8.22, 1.629, 8.33], [8.808, 5.929, 9.232], [3.533, 5.375, 10.598], [4.979, 0.571, 7.295], [3.121, 4.092, 7.713], [6.483, 9.777, 11.591], [0.385, 8.956, 9.881], [1.129, 8.161, 12.318], [8.508, 2.124, 5.29], [9.095, 9.136, 11.764], [9.2, 8.319, 5.907], [1.344, 7.991, 9.006], [8.0, 7.351, 5.301], [5.771, 1.055, 9.801], [5.835, 0.018, 8.548], [7.587, 8.552, 11.391], [1.862, 1.843, 8.807], [3.276, 1.653, 5.661], [4.289, 7.777, 9.118], [8.445, 2.238, 9.798], [3.164, 4.92, 9.095], [0.912, 6.047, 13.902], [1.131, 6.536, 12.42], [10.339, 4.027, 10.037], [0.857, 6.441, 9.19], [7.012, 6.582, 7.578], [10.215, 5.629, 10.005], [3.934, 6.487, 6.2], [2.83, 8.23, 9.628], [9.583, 1.3, 7.527], [5.411, 6.386, 5.505], [4.66, 1.943, 6.48], [0.157, 7.94, 5.258], [6.974, 6.236, 5.977], [0.793, 0.077, 12.075], [3.213, 2.002, 9.716], [9.176, 3.211, 10.936], [1.915, 0.639, 7.715], [9.534, 1.0, 5.923], [1.792, 3.168, 7.845], [2.84, 7.321, 5.34], [8.152, 7.243, 8.538], [7.395, 0.229, 8.142], [2.162, 9.77, 5.454], [4.149, 7.168, 7.641], [7.429, 4.682, 5.658], [3.195, 5.057, 6.425], [1.643, 8.293, 5.837], [4.491, 1.281, 11.944], [4.676, 6.547, 10.215], [9.048, 9.944, 5.656], [7.467, 2.858, 7.572], [7.229, 7.319, 12.288], [4.163, 3.966, 11.238], [6.017, 0.836, 11.424], [4.41, 3.12, 7.569], [1.981, 0.748, 6.07], [3.539, 2.392, 11.264], [0.733, 1.523, 9.907], [5.284, 9.05, 8.98], [2.124, 2.381, 12.052], [7.337, 3.072, 5.964], [9.196, 7.953, 7.51], [1.437, 8.235, 7.434], [0.182, 9.189, 11.489], [4.027, 1.001, 16.132], [0.464, 8.581, 20.128], [2.237, 0.48, 23.314], [0.484, 6.879, 23.738], [7.305, 5.734, 19.353], [2.24, 9.727, 21.73], [0.657, 1.914, 16.208], [5.738, 9.734, 21.726], [9.236, 0.482, 23.312], [5.737, 7.208, 21.927], [9.223, 9.981, 19.588], [5.737, 0.484, 23.311], [9.431, 6.061, 18.032], [4.067, 0.548, 19.583], [5.737, 1.958, 21.921], [7.506, 1.978, 18.334], [7.488, 8.321, 22.21], [7.488, 4.439, 23.683], [5.736, 5.734, 23.315], [0.488, 3.067, 22.212], [3.988, 4.438, 23.687], [0.527, 3.352, 19.98], [7.696, 7.276, 18.106], [0.5, 2.045, 18.24], [2.036, 8.669, 18.089], [4.27, 5.776, 19.137], [2.373, 3.254, 18.073], [2.14, 0.761, 18.013], [0.487, 4.437, 23.684], [9.238, 7.202, 21.918], [9.19, 0.817, 18.015], [7.49, 6.881, 23.737], [7.481, 0.585, 19.893], [7.488, 3.071, 22.21], [2.237, 7.2, 21.924], [7.532, 8.536, 20.023], [3.986, 8.319, 22.214], [9.271, 4.673, 19.565], [7.487, 9.689, 23.685], [0.486, 9.686, 23.681], [7.5, 3.279, 20.057], [2.237, 1.95, 21.923], [5.999, 0.562, 17.899], [3.917, 8.541, 19.986], [3.985, 6.88, 23.742], [5.686, 4.459, 19.647], [9.238, 1.953, 21.923], [2.102, 6.14, 18.0], [3.95, 3.406, 20.163], [2.307, 4.628, 19.506], [3.986, 3.07, 22.212], [3.756, 7.483, 18.118], [5.776, 8.322, 18.092], [2.219, 10.017, 19.622], [2.236, 5.73, 23.316], [5.736, 4.486, 21.728], [3.986, 1.63, 23.738], [3.988, 9.688, 23.687], [3.996, 1.789, 17.918], [7.486, 1.631, 23.736], [9.234, 9.73, 21.727], [3.871, 7.902, 16.155], [5.811, 9.837, 19.563], [9.238, 4.48, 21.726], [0.487, 1.628, 23.742], [0.529, 5.828, 19.981], [0.479, 7.258, 18.587], [9.313, 8.579, 18.052], [9.237, 5.733, 23.31], [9.212, 3.326, 18.114], [0.488, 8.316, 22.209], [2.239, 4.479, 21.731], [0.46, 0.604, 19.824], [10.284, 6.165, 11.536], [7.314, 6.72, 16.231], [7.233, 2.452, 16.135], [5.649, 3.179, 18.109], [1.858, 10.392, 15.643], [2.398, 6.849, 15.172], [8.517, 5.923, 13.852], [6.499, 4.342, 9.781], [7.013, 2.177, 14.109], [7.04, 4.595, 16.366], [6.996, 1.882, 12.067], [9.262, 2.282, 15.662], [5.761, 9.644, 15.78]]}, "structure_after_r2SCAN": {"cell_angstrom": [10.5, 10.5, 29.0], "elements": "O O O O Si O O Si O Si O Si O O O O O Si Si O O Si Si Si O Si O O O Si O O O Si Si O O O Si O Si O O Si O Si O O Si O O O O O Si O O O O O O Si O Si Si O O O Si O O Si O O Hf O O O O O Hf O Hf Hf O O O Hf Hf O Hf Hf O O Hf Hf O O O O O O O O O Hf O O Hf Hf O O O O O O O Hf O O O Hf Hf Hf O Hf Hf O O O Hf O O O Hf O O O Hf O Hf O Hf O O O O O O Ba Ag Ba Ba Ag Ag O Ag Ba", "tags": "11101010110011101010101001111111010100000111000000000001100111001111000111221212221211212222211111112212122121221211212111211122221221122111212211111111111111", "positions_angstrom": [[2.404, 5.96, 11.511], [7.673, 8.145, 9.776], [9.974, 2.278, 11.995], [5.884, 2.443, 5.53], [0.818, 1.532, 11.547], [0.564, 1.267, 5.445], [8.325, 4.322, 11.46], [8.22, 1.629, 8.33], [8.834, 5.901, 9.152], [3.546, 5.374, 10.592], [4.979, 0.571, 7.295], [3.121, 4.092, 7.713], [6.572, 9.901, 11.536], [0.415, 8.852, 9.915], [1.076, 8.099, 12.433], [8.508, 2.124, 5.29], [9.124, 9.217, 11.726], [9.2, 8.319, 5.907], [1.372, 7.935, 9.002], [8.0, 7.351, 5.301], [5.712, 1.082, 9.744], [5.835, 0.018, 8.548], [7.623, 8.604, 11.422], [1.862, 1.843, 8.807], [3.276, 1.653, 5.661], [4.319, 7.758, 9.128], [8.499, 2.229, 9.774], [3.204, 4.918, 9.082], [0.836, 5.739, 13.748], [1.096, 6.462, 12.385], [10.426, 4.01, 9.989], [0.896, 6.378, 9.074], [7.012, 6.582, 7.578], [10.239, 5.611, 9.923], [3.934, 6.487, 6.2], [2.854, 8.207, 9.616], [9.583, 1.3, 7.527], [5.411, 6.386, 5.505], [4.66, 1.943, 6.48], [0.157, 7.94, 5.258], [6.974, 6.236, 5.977], [0.896, 0.014, 12.024], [3.203, 2.035, 9.712], [9.263, 3.202, 10.886], [1.915, 0.639, 7.715], [9.534, 1.0, 5.923], [1.792, 3.168, 7.845], [2.84, 7.321, 5.34], [8.152, 7.243, 8.538], [7.395, 0.229, 8.142], [2.162, 9.77, 5.454], [4.149, 7.168, 7.641], [7.429, 4.682, 5.658], [3.195, 5.057, 6.425], [1.643, 8.293, 5.837], [4.438, 1.231, 11.905], [4.71, 6.532, 10.208], [9.048, 9.944, 5.656], [7.467, 2.858, 7.572], [7.253, 7.445, 12.399], [4.129, 3.964, 11.26], [5.976, 0.905, 11.369], [4.41, 3.12, 7.569], [1.981, 0.748, 6.07], [3.513, 2.392, 11.28], [0.744, 1.486, 9.899], [5.305, 9.038, 8.963], [2.094, 2.397, 12.036], [7.337, 3.072, 5.964], [9.196, 7.953, 7.51], [1.437, 8.235, 7.434], [0.211, 9.136, 11.52], [4.264, 0.236, 15.708], [0.693, 7.746, 19.673], [2.464, -0.37, 22.872], [0.711, 6.029, 23.296], [7.539, 4.902, 18.98], [2.467, 8.877, 21.288], [0.882, 1.054, 15.745], [5.965, 8.884, 21.284], [9.463, -0.368, 22.87], [5.964, 6.358, 21.485], [9.462, 9.151, 19.154], [5.964, -0.366, 22.868], [9.624, 5.247, 17.599], [4.278, -0.283, 19.182], [5.964, 1.108, 21.478], [7.746, 1.146, 17.921], [7.715, 7.471, 21.768], [7.715, 3.589, 23.241], [5.964, 4.884, 22.873], [0.716, 2.217, 21.77], [4.215, 3.588, 23.245], [0.766, 2.514, 19.517], [7.898, 6.478, 17.803], [0.73, 1.217, 17.787], [2.266, 7.852, 17.628], [4.512, 4.953, 18.695], [2.595, 2.45, 17.602], [2.389, -0.046, 17.596], [0.714, 3.587, 23.241], [9.465, 6.352, 21.475], [9.411, -0.017, 17.573], [7.717, 6.031, 23.295], [7.716, -0.26, 19.463], [7.715, 2.221, 21.767], [2.464, 6.35, 21.482], [7.77, 7.693, 19.588], [4.213, 7.469, 21.772], [9.501, 3.831, 19.124], [7.714, 8.839, 23.243], [0.713, 8.836, 23.239], [7.723, 2.439, 19.604], [2.464, 1.1, 21.48], [6.18, -0.208, 17.514], [4.127, 7.704, 19.547], [4.212, 6.03, 23.3], [5.908, 3.632, 19.228], [9.465, 1.103, 21.48], [2.342, 5.32, 17.546], [4.178, 2.553, 19.692], [2.533, 3.786, 19.058], [4.214, 2.22, 21.77], [4.005, 6.669, 17.716], [6.003, 7.549, 17.701], [2.438, 9.186, 19.194], [2.464, 4.88, 22.873], [5.964, 3.636, 21.286], [4.213, 0.78, 23.296], [4.215, 8.838, 23.245], [4.232, 0.99, 17.519], [7.713, 0.781, 23.294], [9.462, 8.88, 21.285], [4.177, 7.107, 15.746], [6.018, 9.043, 19.16], [9.465, 3.63, 21.284], [0.714, 0.778, 23.299], [0.757, 4.989, 19.518], [0.707, 6.422, 18.143], [9.53, 7.752, 17.603], [9.464, 4.883, 22.867], [9.447, 2.505, 17.657], [0.715, 7.466, 21.767], [2.466, 3.629, 21.289], [0.682, -0.221, 19.371], [10.29, 6.237, 11.402], [7.375, 5.935, 15.92], [7.464, 1.56, 15.771], [5.877, 2.41, 17.642], [2.131, 9.537, 15.286], [2.558, 6.119, 14.945], [8.6, 5.638, 13.853], [6.49, 4.212, 9.936], [7.073, 1.972, 13.853], [7.098, 3.783, 16.064], [6.824, 2.162, 11.801], [9.476, 1.385, 15.149], [6.024, 8.894, 15.397]]}, "run_times": ["melt and quench of 2 cells with the learned potential PET-MAD, 64 runs (158 atoms): 1,926 to 5,491 s each on 4 vCPUs (AMD EPYC, Intel Xeon).", "r²SCAN relaxation, 122 runs (158 atoms): 113 to 1,238 s each on 16 vCPUs (AMD EPYC, Intel Xeon).", "HSE06 single point, 3 runs (158 atoms): 436 to 869 s each on 16 vCPUs (AMD EPYC, Intel Xeon)."]}